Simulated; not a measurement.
{"formula": "K3CrH7", "space_group": "Fmm2", "property": "orbital make-up of the electronic states", "method": {"name": "r²SCAN, with Löwdin's projections of the states", "program": "our DFT code", "known_error": "In our tests on 61 crystals, our DFT code and VASP agreed within 0.05 eV on a centre and 1 point on a share nine times in ten, but another choice of orbitals often changes a share by 10 to 60% of itself, and typically moves a centre by 0.1 eV, or by 0.3 for an early metal's d and 0.7 for a metal's p."}, "notes": ["Our DFT code projects the states on free atoms' orbitals, made orthogonal by Löwdin's method, and our own script averages over energy, so counts and shares are approximate.", "A shell's centre is the mean energy of the middle 80% of its filled states, over all its element's atoms, and its marks are the means around their 10% and 90% points. Its count includes its share of the bonds, so a formally empty shell has one too.", "Energies are from the valence-band top, and states are counted down to −12 eV, or −17 for K 3p and Cr 3d. A shell may have gaps between its marks, so its centre is a mean and needn't be a level. Weight in a distant band can pull a mark far out, and the centre too.", "The shares of the highest filled and the lowest empty state are means over any states that are degenerate with them. Those within 0.3 eV can differ, since a flatter band nearby can outweigh that state.", "The rest of the states lies in shells that aren't named, such as most elements' outer s, or in no orbital, as between the atoms. Most metals' empty p shells aren't projected on, so their neighbours' counts and shares take in part of that weight.", "The remaining notes are on the crystal's structure and ground state.", "r²SCAN can choose the wrong magnetic order, or give one to a crystal that really has none."], "caution": "The crystal's structure or ground state is in some doubt; see the notes after the results.", "values": {"filled_shells": {"K 3p": {"electrons_per_atom": 6.0, "centre_eV": -13.34, "lower_mark_eV": -13.7, "upper_mark_eV": -13.1}, "Cr 3d": {"electrons_per_atom": 5.1, "centre_eV": -0.86, "lower_mark_eV": -2.1, "upper_mark_eV": 0.0}, "H 1s": {"electrons_per_atom": 1.3, "centre_eV": -1.94, "lower_mark_eV": -4.2, "upper_mark_eV": -1.1}}, "shares_within_0.3_eV_of_the_valence_band_top_percent": {"Cr 3d": 99, "the rest": 1}, "shares_within_0.3_eV_of_the_conduction_band_bottom_percent": {"Cr 3d": 77, "H 1s": 1, "the rest": 22}, "shares_of_the_highest_filled_state_percent": {"Cr 3d": 100}, "shares_of_the_lowest_empty_state_percent": {"Cr 3d": 69, "the rest": 31}}, "structure": {"cell": {"a": 8.422, "b": 8.732, "c": 8.203}, "sites": [["K", "4a", 0, 0, 0], ["K", "8b", 0.25, 0.25, 0.2345], ["Cr", "4a", 0, 0, 0.4777], ["H", "4a", 0, 0, 0.6836], ["H", "8c", 0, 0.2008, 0.4773], ["H", "8d", 0.1105, 0, 0.3129], ["H", "8d", 0.1912, 0, 0.5335]], "relaxed_in": "r²SCAN", "starting_structure": "a calculated one from the Alexandria database"}, "ground_state": {"method": "r²SCAN", "program": "our DFT code", "energy_above_hull_meV_per_atom": 29, "magnetic_order": "antiferromagnetic"}, "notes_on_the_results": {"notes": ["The highest energy at which K 3p holds most of the states is −13.11 eV, and the next band begins 7.75 eV above that.", "The remaining notes are on the crystal's structure and ground state.", "Without a U, the gap in r²SCAN of a compound with moments on an open d shell can be several times too narrow."]}, "run_times": {"this_property": ["Our DFT code, r²SCAN single point with density of states (22 atoms, 75 k-points, 700-point k-mesh for the density of states, spin-polarised): 1.9 min on 16 vCPUs (Intel Xeon)."]}}